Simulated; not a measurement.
{"formula": "Hf4ZnIn2", "space_group": "Cmmm", "property": "relaxed structure and formation energy", "method": {"name": "r²SCAN", "program": "dft", "known_error": "On alloys and other crystals with few anions or none in our tests, it missed measured formation enthalpies by 0.05 eV per atom and volumes by 1.5% on average. Its competing phases and elements may have used any of our builds. Put on one zero, their energies agreed within 0.13 meV per atom in nine of ten, but about one magnetic run in fifty ended in another state."}, "notes": ["A learned potential took the relaxation's first steps, and DFT finished it. No distortion of lower symmetry was looked for, except any that an order of spins or orbitals brings, so the crystal may be unstable against one.", "The values with spin–orbit coupling rest on a further run, with no atom moved. All the others leave it out.", "The hull is built from a list of measured and predicted phases of these elements, in the same method. Most of those were relaxed by a learned potential and then loosely by DFT, which in a few left the potential's cell as it was.", "In our tests the cohesive energies of 22 transition metals missed by 0.4 eV per atom on average, and a compound carries its elements' errors in proportion.", "The states at the Fermi level are averaged over about 0.1 eV.", "A label such as Hf1 counts that element's sites, in the structure's order.", "The formation energy is relative to hcp Hf, hcp Zn and tetragonal In.", "Our list of phases has no other structure of this formula, so none was compared."], "values": {"formation_energy_eV_per_atom": -0.171, "energy_above_hull_meV_per_atom": 69, "cohesive_energy_eV_per_atom": 4.7, "band_gap_eV": 0.0, "states_at_fermi_level_per_eV_per_atom": 0.61, "unenhanced_sommerfeld_coefficient_mJ_per_K2_per_mol_of_atoms": 1.43, "density_g_per_cm3": 11.11, "volume_Å3_per_atom": 21.54, "magnetic_order": "none", "formation_energy_with_spin_orbit_eV_per_atom": -0.173, "band_gap_with_spin_orbit_eV": 0.0, "states_at_fermi_level_with_spin_orbit_per_eV_per_atom": 0.6, "dimensions_of_bonding": 3, "is_polar": false, "nearest_neighbours_Å": {"Hf–Zn": 2.88, "In–In": 3.05, "Hf–Hf": 3.08}, "neighbours": {"Hf1": "8 Hf (4 at 3.08, 2 at 3.16 and 2 at 3.19 Å) and 4 In at 3.19 Å [cuboctahedron]", "Hf2": "4 Zn at 2.88 Å and 9 Hf (8 at 3.08 to 3.19 and 1 at 3.59 Å)", "Zn": "8 Hf at 2.88 Å and 4 Zn (2 at 3.16 and 2 at 3.19 Å) [distorted cuboctahedron]", "In": "6 In (2 at 3.05, 2 at 3.16 and 2 at 3.19 Å) and 4 Hf at 3.19 Å"}, "lowest_mixture_of_other_formulas": [{"formula": "Hf5In3", "space_group": "P4/mmm", "share_of_atoms": 0.571, "formation_energy_eV_per_atom": -0.231, "structure_is_from": "Alexandria"}, {"formula": "Hf2In", "space_group": "I4/mmm", "share_of_atoms": 0.214, "formation_energy_eV_per_atom": -0.22, "structure_is_by_analogy": true}, {"formula": "HfZn2", "space_group": "Fd-3m", "share_of_atoms": 0.214, "formation_energy_eV_per_atom": -0.288, "structure_is_from": "the Materials Project"}], "energy_above_that_mixture_meV_per_atom": 69}, "structure": {"cell": {"a": 3.164, "b": 29.895, "c": 3.189}, "sites": [["Hf", "4i", 0, 0.1308, 0], ["Hf", "4j", 0, 0.4399, 0.5], ["Zn", "2a", 0, 0, 0], ["In", "4j", 0, 0.2935, 0.5]], "relaxed_in": "r²SCAN", "before_relaxation": {"source": "a calculated one from the Alexandria database", "space_group": "Cmmm", "cell": {"a": 3.169, "b": 30.346, "c": 3.194}, "sites": [["Hf", "4i", 0, 0.1297, 0], ["Hf", "4j", 0, 0.44, 0.5], ["Zn", "2a", 0, 0, 0], ["In", "4j", 0, 0.294, 0.5]]}}, "notes_on_the_results": {"notes": ["No lower state came from starting with parallel or opposed spins."]}, "run_times": {"relaxation_and_ground_state": ["The learned potential PET-MAD, first guess at the structure, which DFT may not use (7 atoms): 15 s on 4 vCPUs (AMD EPYC).", "r²SCAN single point, 10 runs (7 atoms): from 16 s (432 k-points, light settings) to 72 s (432 k-points, spin-polarised, light settings) on 4 vCPUs (Intel Xeon), summing to 7.3 min.", "r²SCAN single point, 2 runs (14 atoms, 240 k-points, spin-polarised, light settings): 29 to 37 s each on 16 vCPUs (Intel Xeon).", "r²SCAN relaxation (7 atoms, 480 k-points, 5 steps): 20 s on 16 vCPUs (Intel Xeon).", "r²SCAN single point with band energies (7 atoms, 560 k-points, bands at 429 k-points): 22 s on 16 vCPUs (Intel Xeon).", "r²SCAN single point with density of states (7 atoms, 135 k-points, 1,080-point k-mesh for the density of states): 35 s on 4 vCPUs (Intel Xeon).", "r²SCAN+SOC single point with density of states (7 atoms, 135 k-points, 1,080-point k-mesh for the density of states): 46 s on 16 vCPUs (Intel Xeon).", "Together these used 74 vCPU-minutes."]}}